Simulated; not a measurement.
{"formula": "Pb2Pu2O7", "space_group": "Cm", "property": "Bader charges", "method": {"name": "r²SCAN+U (U = 1 eV on Pu), with Bader's analysis of the density", "program": "our DFT code", "known_error": "In our tests on over 100 crystals, our DFT code's and VASP's mean charges of an element differed by 0.01 e in the median, and by about 0.3 e at most, in perchlorates, where our DFT code's match a calculation with all the electrons."}, "notes": ["Sites are numbered by element in the order of the structure's list, and are given only where an element's atoms differ by 0.05 e or more.", "A Bader charge is not an oxidation state: in a salt it's usually smaller, and in an alloy it also counts how the atoms share the space.", "Our own script averages the atoms' charges, and gives any maximum of the density on a bond between two like atoms of a non-metal or metalloid to those atoms.", "The values leave out spin–orbit coupling.", "The remaining notes are on the crystal's structure and ground state.", "r²SCAN+U can choose the wrong magnetic order, or give one to a crystal that really has none.", "With a U, an order of the f orbitals can distort a crystal far more than it really does."], "caution": "The crystal's structure or ground state is in some doubt; see the notes after the results.", "structure": {"cell": {"a": 13.794, "b": 8.026, "c": 7.958, "beta": 125.12}, "sites": [["Pb", "2a", 0, 0, 0], ["Pb", "2a", 0.0411, 0, 0.5275], ["Pb", "4b", 0.2698, 0.2427, 0.0703], ["Pu", "2a", 0.5193, 0, 0.0343], ["Pu", "2a", 0.5199, 0, 0.5337], ["Pu", "4b", 0.2714, 0.2513, 0.5379], ["O", "2a", 0.1531, 0, 0.9696], ["O", "2a", 0.2014, 0, 0.4829], ["O", "2a", 0.4438, 0, 0.2165], ["O", "2a", 0.5892, 0, 0.8457], ["O", "2a", 0.8434, 0, 0.6213], ["O", "2a", 0.921, 0, 0.1795], ["O", "4b", 0.1395, 0.2979, 0.5938], ["O", "4b", 0.1537, 0.3055, 0.2218], ["O", "4b", 0.3904, 0.1953, 0.4527], ["O", "4b", 0.3978, 0.2067, 0.8526]], "relaxed_in": "r²SCAN+U (U = 1 eV on Pu)", "starting_structure": "a calculated one from the Alexandria database"}, "values": {"mean_charges_e": {"Pb": 1.47, "Pu": 2.6, "O": -1.17}, "charges_of_unlike_sites_e": {"Pb1": 1.59, "Pb2": 1.43, "Pb3": 1.44, "Pu1": 2.51, "Pu2": 2.64, "Pu3": 2.63, "O1": -1.13, "O2": -1.18, "O3": -1.18, "O4": -1.17, "O5": -1.17, "O6": -1.12, "O7": -1.17, "O8": -1.18, "O9": -1.17, "O10": -1.17}, "mean_basin_volumes_Å3": {"Pb": 22.3, "Pu": 15.2, "O": 15.0}}, "ground_state": {"method": "r²SCAN+U", "program": "our DFT code", "energy_above_hull_meV_per_atom": 142, "magnetic_order": "ferromagnetic"}, "notes_on_the_results": {"notes": ["The remaining notes are on the crystal's structure and ground state.", "The crystal's relaxation began in space group Fd-3m with 22 atoms in the primitive cell, and didn't keep that symmetry.", "The ground state's moments on plutonium are the spins alone, without the orbital moments that spin–orbit coupling brings. The real moments on plutonium, and their order, may be quite different, or they may vanish."]}, "run_times": {"this_property": ["Our DFT code, r²SCAN+U single point with Bader charges (44 atoms, 256 k-points, spin-polarised): 16 min on 32 vCPUs (AMD EPYC)."]}}